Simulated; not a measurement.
{"formula": "Nb2Ir2InSb", "space_group": "I-42d", "property": "dielectric response", "method": {"name": "r²SCAN perturbation theory, at 0 K", "program": "dft"}, "notes": ["In our tests on crystals that have gaps under 1.5 eV and no Pb or Bi, the electronic permittivity was up to 40% off.", "The indices and the reflectance, at normal incidence, hold well below the gap and above the vibrations, and the polarisability is by Clausius and Mossotti's relation. A single permittivity is a mean over directions, and the single index and the reflectance follow from the mean electronic permittivity. The principal indices are listed lowest first, and the birefringence is their spread.", "Tensors have x along a and y in the plane of a and b, and a Born tensor is that of the atom at its site's listed position, with a row for each direction of the field.", "The listed frequencies are harmonic, at Γ and transverse, with each degenerate set given once. Stability away from Γ wasn't calculated.", "The static permittivity is for a cell that keeps its shape, so it leaves out any part from a piezoelectric strain.", "The values leave out spin–orbit coupling.", "The remaining notes are on the crystal's structure and ground state.", "In an intermetallic compound, boride, carbide or silicide of a transition metal, the gap in r²SCAN can be too wide as well as too narrow."], "caution": "Some of these results are doubtful; see the notes after them.", "structure": {"cell": {"a": 6.198, "c": 12.418}, "sites": [["Nb", "8c", 0, 0, 0.2465], ["Ir", "8d", 0.2589, 0.25, 0.125], ["In", "4a", 0, 0, 0], ["Sb", "4b", 0, 0, 0.5]], "relaxed_in": "r²SCAN", "starting_structure": "a calculated one from the Open Quantum Materials Database"}, "values": {"static_permittivity": 30.7, "electronic_permittivity": 20.4, "ionic_permittivity": 10.4, "refractive_index": 4.51, "principal_refractive_indices": [4.488, 4.527, 4.527], "birefringence": 0.039, "reflectance_below_the_gap": 0.406, "electronic_polarisability_Å3_per_formula_unit": 24.7, "static_permittivity_tensor": [[31.0, 0, 0], [0, 31.0, 0], [0, 0, 30.2]], "electronic_permittivity_tensor": [[20.5, 0, 0], [0, 20.5, 0], [0, 0, 20.1]], "born_charges_e": [{"site": "Nb", "mean": 4.59, "tensor": [[4.77, 0.34, 0], [0.5, 4.48, 0], [0, 0, 4.53]]}, {"site": "Ir", "mean": -6.32, "tensor": [[-6.36, 0, 0], [0, -6.31, -0.01], [0, -0.25, -6.29]]}, {"site": "In", "mean": 1.28, "tensor": [[1.29, 0.1, 0], [-0.1, 1.29, 0], [0, 0, 1.26]]}, {"site": "Sb", "mean": 2.17, "tensor": [[2.13, -0.18, 0], [0.18, 2.13, 0], [0, 0, 2.27]]}], "infrared_active_frequencies_cm-1": [91, 95, 123, 129, 155, 165, 186, 186, 192, 192, 200, 222, 231, 244], "permittivity_that_each_adds": [0.01, 0.01, 0.03, 0.07, 0.01, 0.04, 0.17, 0.0, 2.43, 6.67, 0.88, 0.01, 0.0, 0.02], "other_optical_frequencies_cm-1": [122, 130, 144, 144, 176, 197, 201, 202, 240], "highest_polar_longitudinal_frequency_cm-1": 245}, "ground_state": {"method": "r²SCAN", "program": "dft", "energy_above_hull_meV_per_atom": 0, "magnetic_order": "none"}, "notes_on_the_results": {"notes": ["The k-mesh may be coarse for the vibrations. It wasn't refined further, since a small error in their forces would change the static permittivity by under 4%.", "The least direct gap is only 0.54 eV in r²SCAN, whose gaps are usually too narrow, so the electronic permittivity and the figures that grow with it may be too large. In our tests r²SCAN's ε∞ was 7% above measurement in GaAs, but 29% in Cu₂O, whose band edge has d states.", "Of the 10.4 that the ions add to the mean permittivity, 6.67 comes from the vibration at 192 cm⁻¹ (kinetic energy 48% Ir and 39% Nb), 2.43 from that at 192 cm⁻¹ (49% Nb and 43% Ir) and 0.88 from that at 200 cm⁻¹ (48% Sb and 43% Ir). The lowest vibration that adds 0.1 or more is at 186 cm⁻¹ (40% Nb, 31% In and 26% Sb), and adds 0.17. The polar vibrations' mean frequency, weighted by what each adds and taken over inverse squares, is 192 cm⁻¹.", "The lowest optical vibration's kinetic energy is 59% Ir and 29% Sb, and the highest one's 66% Nb and 26% Sb."], "on_the_method": {"known_error": "In our tests against measurements, in r²SCAN, electronic permittivities over 5, in transition metals' compounds, were typically 16% too high (12 crystals), and static ones from 20 to 40 were 16% off (20, mostly measured at room temperature)."}}, "run_times": {"this_property": ["r²SCAN DFPT Γ-point phonons, permittivity and Born charges with their ground state (12 atoms, 144 k-points, further k-points of its own for the field's response): 1.7 min on 16 vCPUs (AMD EPYC)."]}}